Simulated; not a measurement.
{"formula": "Ti4Nb2Ge3C3", "space_group": "C2/c", "property": "plasma frequency and Fermi velocity", "method": {"name": "r²SCAN", "program": "The DFT code and BoltzTraP2 26.3.1", "known_error": "In our tests on 28 metals, its plasma frequencies missed the measured ones by 13% in the median and were mostly too high, most of all in the magnets Fe and FeSn, at 1.7 and 2.6 times the measured."}, "notes": ["BoltzTraP2 interpolated the bands from 3588 irreducible k-points. The sums over the Fermi surface are at 300 K, without spin–orbit coupling. The plasma frequency is Drude's, unscreened. All electrons are taken to have one mean free path λ, which isn't calculated. Correlations that make electrons heavier are left out."], "structure": {"cell": {"a": 9.337, "b": 5.395, "c": 13.317, "beta": 103.48}, "sites": [["Ti", "8f", 0.1132, 0.082, 0.0899], ["Ti", "8f", 0.2194, 0.084, 0.4101], ["Nb", "8f", 0.053, 0.4159, 0.9068], ["Ge", "4e", 0, 0.9325, 0.25], ["Ge", "8f", 0.1747, 0.4085, 0.2499], ["C", "4c", 0.25, 0.25, 0], ["C", "8f", 0.0845, 0.2466, 0.5]], "relaxed_in": "r²SCAN", "starting_structure": "a calculated one from the Open Quantum Materials Database"}, "values": {"plasma_frequency_eV": 4.28, "rms_fermi_velocity_1e5_m_per_s": 4.84, "resistivity_times_mean_free_path_1e-16_ohm_m2": 14.2, "lowest_plasma_frequency_eV": 3.25, "highest_plasma_frequency_eV": 4.72, "resistivity_times_mean_free_path_along_best_axis_1e-16_ohm_m2": 12.3, "resistivity_times_mean_free_path_along_worst_axis_1e-16_ohm_m2": 20.3}, "ground_state": {"method": "r²SCAN", "program": "dft", "energy_above_hull_meV_per_atom": 18, "magnetic_order": "none"}, "notes_on_the_results": {"notes": ["The plasma frequency is 4.72 eV at 2° from a, 4.71 along b and 3.25 at 2° from the normal to the ab plane, with a root mean square of 4.28. On their own k-mesh, these sums have 0.41 states per eV and atom at the Fermi level.", "The resistivity times λ is 12.3 × 10⁻¹⁶ Ω m² along b, 12.4 at 3° from a and 20.3 at 3° from the normal to the ab plane, with a harmonic mean of 14.2."]}, "run_times": {"this_property": ["r²SCAN single point with band energies, 13 runs (24 atoms, 144 k-points): from 25 s (bands at 70 k-points) to 93 s (bands at 897 k-points) on 16 vCPUs, summing to 15 min.", "BoltzTraP2, band interpolation and Boltzmann transport, 4 runs (24 atoms, 10 bands): from 4 s (70 irreducible k-points) to 11 s (1,357 irreducible k-points) on 4 vCPUs (AMD EPYC), summing to 24 s.", "BoltzTraP2, band interpolation and Boltzmann transport (24 atoms, 10 bands, 3,588 irreducible k-points): 34 s on 32 vCPUs (AMD EPYC).", "Together these used 4.3 vCPU-hours."]}}